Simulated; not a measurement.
{"formula": "Tl2(IO3)3", "space_group": "P-1", "property": "orbital make-up of the electronic states", "method": {"name": "r²SCAN, with Löwdin's projections of the states", "program": "our DFT code", "known_error": "In our tests on 61 crystals, our DFT code and VASP agreed within 0.05 eV on a centre and 1 point on a share nine times in ten, but another choice of orbitals often changes a share by 10 to 60% of itself, and typically moves a centre by 0.1 eV, or by 0.3 for an early metal's d and 0.7 for a metal's p."}, "notes": ["Our DFT code projects the states on free atoms' orbitals, made orthogonal by Löwdin's method, and our own script averages over energy, so counts and shares are approximate.", "A shell's centre is the mean energy of the middle 80% of its filled states, over all its element's atoms, and its marks are the means around their 10% and 90% points. Its count includes its share of the bonds, so a formally empty shell has one too.", "What a shell has below the lowest energy that is counted, as in the 2s bands of N, O and F, is left out, so its count can be short.", "Energies are from the valence-band top, and states are counted down to −12 eV, or −17 for Tl 6s. A shell may have gaps between its marks, so its centre is a mean and needn't be a level. Weight in a distant band can pull a mark far out, and the centre too.", "The shares of the highest filled and the lowest empty state are means over any states that are degenerate with them. Those within 0.3 eV can differ, since a flatter band nearby can outweigh that state.", "The rest of the states lies in shells that aren't named, such as most elements' outer s, or in no orbital, as between the atoms.", "These states are calculated without spin–orbit coupling, which would split I 5p and Tl 6p.", "The remaining notes are on the crystal's structure and ground state.", "The gap in r²SCAN is typically 20 to 30% too narrow, by our tests."], "structure": {"cell": {"a": 7.129, "b": 7.147, "c": 10.664, "alpha": 87.61, "beta": 72.51, "gamma": 72.22}, "sites": [["Tl", "1a", 0, 0, 0], ["Tl", "1e", 0.5, 0.5, 0], ["Tl", "2i", 0.1652, 0.0381, 0.5979], ["I", "2i", 0.034, 0.5246, 0.8108], ["I", "2i", 0.4129, 0.4474, 0.3686], ["I", "2i", 0.4463, 0.9645, 0.1926], ["O", "2i", 0.0426, 0.5487, 0.3213], ["O", "2i", 0.081, 0.2112, 0.1817], ["O", "2i", 0.1577, 0.5466, 0.0491], ["O", "2i", 0.2859, 0.1461, 0.8118], ["O", "2i", 0.3219, 0.8375, 0.326], ["O", "2i", 0.3384, 0.5608, 0.61], ["O", "2i", 0.4145, 0.1987, 0.4112], ["O", "2i", 0.4335, 0.827, 0.0536], ["O", "2i", 0.4665, 0.6195, 0.8097]], "relaxed_in": "r²SCAN", "starting_structure": "a calculated one from the Materials Project"}, "values": {"filled_shells": {"Tl 6s": {"electrons_per_atom": 1.6, "centre_eV": -2.69, "lower_mark_eV": -5.9, "upper_mark_eV": -0.2}, "Tl 6p": {"electrons_per_atom": 0.6, "centre_eV": -3.3, "lower_mark_eV": -6.5, "upper_mark_eV": -1.3}, "I 5p": {"electrons_per_atom": 2.2, "centre_eV": -5.21, "lower_mark_eV": -7.3, "upper_mark_eV": -2.3}, "O 2p": {"electrons_per_atom": 4.9, "centre_eV": -2.57, "lower_mark_eV": -5.9, "upper_mark_eV": -0.9}}, "shares_within_0.3_eV_of_the_valence_band_top_percent": {"O 2p": 62, "Tl 6s": 29, "I 5p": 2, "Tl 6p": 1, "the rest": 5}, "shares_within_0.3_eV_of_the_conduction_band_bottom_percent": {"Tl 6s": 36, "O 2p": 29, "I 5p": 19, "Tl 6p": 3, "the rest": 14}, "shares_of_the_highest_filled_state_percent": {"O 2p": 56, "Tl 6s": 40, "I 5p": 1, "the rest": 2}, "shares_of_the_lowest_empty_state_percent": {"Tl 6s": 32, "O 2p": 27, "I 5p": 21, "Tl 6p": 5, "the rest": 15}}, "ground_state": {"method": "r²SCAN", "program": "our DFT code", "energy_above_hull_meV_per_atom": 0, "magnetic_order": "none"}, "run_times": {"this_property": ["Our DFT code, r²SCAN single point with density of states (28 atoms, 48 k-points, 432-point k-mesh for the density of states): 1.7 min on 16 vCPUs (AMD EPYC)."]}}